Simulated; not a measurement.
{"series": "The (30-35)[1-210] symmetric tilt boundary in hcp crystals", "what_changes": "the crystal", "about": "These values are gathered from the members' own records, and the series may have further members that aren't given here. A pair of members is compared in the methods that have both. The methods disagree on it if two put it in opposite orders, each by more than any stated margin, and it's otherwise too close to tell if one is within that margin. Signs are counted likewise. A percentage is null where the mean size is within the margin. Agreement between methods doesn't show that they're right.", "quantities": [{"quantity": "the boundary's energy, in J/m²", "methods_and_checks": [{"for": ["Co"], "about": "DFT at 0 K in the DFT code, on the lowest form that a search with potentials found, but for any that was set aside. The parted faces keep the boundary's repeat, with no larger reconstruction, and may keep part of the boundary. This sort missed its lab check, of clean boundaries in metals. The median of three of our higher-energy boundaries stood for a polycrystal. The energies were measured hot, and ours are at 0 K. Works of separation are unchecked."}, {"for": ["Ru"], "about": "DFT at 0 K in the DFT code, on the lowest form that a search with potentials found, but for any that was set aside. r²SCAN relaxed it, and PBEsol and RPBE are single points, scaled to their own bulk volumes. The parted faces keep the boundary's repeat, with no larger reconstruction, and may keep part of the boundary. This sort missed its lab check, of clean boundaries in metals. The median of three of our higher-energy boundaries stood for a polycrystal. The energies were measured hot, and ours are at 0 K. Works of separation are unchecked."}], "members": [{"member": "Co"}, {"member": "Ru", "r²SCAN": 1.743, "PBEsol": 1.834, "RPBE": 1.581}]}, {"quantity": "the work of separation, in J/m²", "methods_and_checks": [{"for": ["Co"], "about": "DFT at 0 K in the DFT code, on the lowest form that a search with potentials found, but for any that was set aside. The parted faces keep the boundary's repeat, with no larger reconstruction, and may keep part of the boundary. This sort missed its lab check, of clean boundaries in metals. The median of three of our higher-energy boundaries stood for a polycrystal. The energies were measured hot, and ours are at 0 K. Works of separation are unchecked."}, {"for": ["Ru"], "about": "DFT at 0 K in the DFT code, on the lowest form that a search with potentials found, but for any that was set aside. r²SCAN relaxed it, and PBEsol and RPBE are single points, scaled to their own bulk volumes. The parted faces keep the boundary's repeat, with no larger reconstruction, and may keep part of the boundary. This sort missed its lab check, of clean boundaries in metals. The median of three of our higher-energy boundaries stood for a polycrystal. The energies were measured hot, and ours are at 0 K. Works of separation are unchecked."}], "members": [{"member": "Co"}, {"member": "Ru", "r²SCAN": 5.12, "PBEsol": 5.49, "RPBE": 4.29}]}, {"quantity": "the excess volume, in Å³/Å²", "methods_and_checks": [{"for": ["Co"], "about": "DFT at 0 K in the DFT code, on the lowest form that a search with potentials found, but for any that was set aside. The parted faces keep the boundary's repeat, with no larger reconstruction, and may keep part of the boundary. This sort missed its lab check, of clean boundaries in metals. The median of three of our higher-energy boundaries stood for a polycrystal. The energies were measured hot, and ours are at 0 K. Works of separation are unchecked."}, {"for": ["Ru"], "about": "DFT at 0 K in the DFT code, on the lowest form that a search with potentials found, but for any that was set aside. r²SCAN relaxed it, and PBEsol and RPBE are single points, scaled to their own bulk volumes. The parted faces keep the boundary's repeat, with no larger reconstruction, and may keep part of the boundary. This sort missed its lab check, of clean boundaries in metals. The median of three of our higher-energy boundaries stood for a polycrystal. The energies were measured hot, and ours are at 0 K. Works of separation are unchecked."}], "members": [{"member": "Co"}, {"member": "Ru", "r²SCAN": 0.18}]}]}